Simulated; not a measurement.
{"series": "The size of Ga on a site of Co in metals", "what_changes": "the host", "about": "These values are gathered from the members' own records, and the series may have further members that aren't given here. A pair of members is compared in the methods that have both. The methods disagree on it if two put it in opposite orders, each by more than any stated margin, and it's otherwise too close to tell if one is within that margin. Signs are counted likewise. A percentage is null where the mean size is within the margin. Agreement between methods doesn't show that they're right.", "quantities": [{"quantity": "the relaxation volume, in Å³", "methods_and_checks": ["Plane-wave PAW DFT, from supercells' stresses, with each method on its own lattice. On about 4×4×4 k-points the main method (PBEsol, or RPBE in Fe, Co and Ni) missed 63 measured volumes of solutes and vacancies in elemental metals by just over 25% of their mean size on average, with every clear sign right, which narrowly fails a mark that was set beforehand. It was worst in iron and for both vacancies that were checked, whose contractions came out about twice the measured ones. No compound was checked. The series' departures from straight lines depend on the k-mesh, and are unsure."], "members": [{"member": "B20 CoSi", "PBEsol": 7.3, "r²SCAN": 7.4, "RPBE": 7.9}, {"member": "fluorite-type CoSi2", "PBEsol": 9.6, "r²SCAN": 9.5, "RPBE": 10.5}], "agreement": {"margin": 0.7, "all methods": {"on_each_member's_sign": {"agree": 2, "disagree": 0}, "on_each_pair's_order": {"agree": 1, "disagree": 0}}, "r²SCAN against PBEsol": {"on_each_member's_sign": {"agree": 2, "disagree": 0}, "on_each_pair's_order": {"agree": 1, "disagree": 0}, "mean_difference": 0.0, "mean_absolute_difference_as_percent_of_the_mean_size": 1.2, "mean_absolute_difference_in_changes_between_members_as_percent_of_their_mean_size": 8.7}, "RPBE against PBEsol": {"on_each_member's_sign": {"agree": 2, "disagree": 0}, "on_each_pair's_order": {"agree": 1, "disagree": 0}, "mean_difference": 0.75, "mean_absolute_difference_as_percent_of_the_mean_size": 8.9, "mean_absolute_difference_in_changes_between_members_as_percent_of_their_mean_size": 13.0}}}]}